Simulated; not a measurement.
{"formula": "Nd3CuGeS7", "space_group": "P6_3", "property": "infrared spectrum", "method": {"name": "r²SCAN, from the harmonic vibrations at Γ and the Born charges", "program": "our DFT code", "known_error": "In our tests of r²SCAN on 200 measured infrared and Raman lines of 41 crystals, half of the frequencies were within 1.6% and nine in ten within 7%, soft ones worst, but no intensity was compared with a measurement; none of those tests used our PAW files with 4f in the core."}, "notes": ["By symmetry, the optical modes are 12E2, seen in Raman spectra alone; 11A + 11E1, seen in both Raman and infrared spectra; and 12B, seen in neither.", "Only a few kinds of bond are examined in naming a mode's motion, so it may also stretch others.", "The lines are at their harmonic, transverse frequencies. Stability away from Γ wasn't calculated. Intensities are areas, averaged over directions and for a mole of the formula as it's written. A relative one has the largest as 100, and is null where symmetry forbids the line. Brackets give the direction of the field that is absorbed. Only the main shares of the kinetic energy are given.", "The remaining notes are on the crystal's structure and ground state.", "Nd is calculated as trivalent, with its 4f electrons held in the core, so their moment and levels are left out. Its PAW file is pslibrary's, regenerated with an added f projector that was set by agreement with VASP.", "r²SCAN puts Cu's and Ag's filled d levels too high, so such a compound's gap is typically 0.6 to 1.1 eV too narrow, and can close."], "structure": {"cell": {"a": 10.191, "c": 5.857}, "sites": [["Nd", "6c", 0.1276, 0.3567, 0], ["Cu", "2a", 0, 0, 0.4686], ["Ge", "2b", "1/3", "2/3", 0.5832], ["S", "2b", "1/3", "2/3", 0.2106], ["S", "6c", 0.0905, 0.2514, 0.4795], ["S", "6c", 0.1051, 0.5838, 0.7354]], "relaxed_in": "r²SCAN", "starting_structure": "a calculated one from the Materials Project"}, "values": {"infrared_active_lines": 22, "strongest_line_cm-1": 247, "its_intensity_km_per_mol": 1842, "total_intensity_km_per_mol": 4684, "highest_polar_longitudinal_frequency_cm-1": 437, "lines": [{"frequency_cm-1": 52, "symmetry": "A (∥ c)", "relative_intensity": 1, "raman_active": true, "kinetic_energy": "Nd 79%, S 15%"}, {"frequency_cm-1": 73, "symmetry": "A (∥ c)", "relative_intensity": 2, "raman_active": true, "kinetic_energy": "Cu 73%, Nd 16%"}, {"frequency_cm-1": 79, "symmetry": "E1 (⊥ c)", "relative_intensity": 0, "raman_active": true, "kinetic_energy": "Nd 89%"}, {"frequency_cm-1": 82, "symmetry": "E2", "relative_intensity": null, "raman_active": true, "kinetic_energy": "Nd 80%"}, {"frequency_cm-1": 85, "symmetry": "B", "relative_intensity": null, "raman_active": false, "kinetic_energy": "Nd 65%"}, {"frequency_cm-1": 86, "symmetry": "E2", "relative_intensity": null, "raman_active": true, "kinetic_energy": "Nd 75%"}, {"frequency_cm-1": 89, "symmetry": "B", "relative_intensity": null, "raman_active": false, "kinetic_energy": "Cu 91%"}, {"frequency_cm-1": 94, "symmetry": "B", "relative_intensity": null, "raman_active": false, "kinetic_energy": "Nd 90%"}, {"frequency_cm-1": 107, "symmetry": "E1 (⊥ c)", "relative_intensity": 2, "raman_active": true, "kinetic_energy": "Nd 57%, S 16%"}, {"frequency_cm-1": 107, "symmetry": "E2", "relative_intensity": null, "raman_active": true, "kinetic_energy": "Nd 62%, Ge 19%"}, {"frequency_cm-1": 115, "symmetry": "E2", "relative_intensity": null, "raman_active": true, "kinetic_energy": "Cu 45%, Nd 27%, S 25%"}, {"frequency_cm-1": 116, "symmetry": "E1 (⊥ c)", "relative_intensity": 4, "raman_active": true, "kinetic_energy": "S 28%, Nd 28%, Ge 27%"}, {"frequency_cm-1": 128, "symmetry": "A (∥ c)", "relative_intensity": 3, "raman_active": true, "kinetic_energy": "S 41%, Ge 32%, Nd 25%"}, {"frequency_cm-1": 128, "symmetry": "E2", "relative_intensity": null, "raman_active": true, "kinetic_energy": "Nd 37%, Ge 26%, S 25%"}, {"frequency_cm-1": 131, "symmetry": "E1 (⊥ c)", "relative_intensity": 19, "raman_active": true, "kinetic_energy": "Nd 43%, Cu 31%, S 23%"}, {"frequency_cm-1": 133, "symmetry": "B", "relative_intensity": null, "raman_active": false, "kinetic_energy": "Nd 91%"}, {"frequency_cm-1": 151, "symmetry": "B", "relative_intensity": null, "raman_active": false, "kinetic_energy": "Nd 38%, Ge 32%, S 30%"}, {"frequency_cm-1": 157, "symmetry": "A (∥ c)", "relative_intensity": 7, "raman_active": true, "kinetic_energy": "Nd 80%, S 17%"}, {"frequency_cm-1": 169, "symmetry": "E1 (⊥ c)", "relative_intensity": 3, "raman_active": true, "kinetic_energy": "S 89%"}, {"frequency_cm-1": 171, "symmetry": "A (∥ c)", "relative_intensity": 31, "raman_active": true, "kinetic_energy": "S 60%, Nd 28%"}, {"frequency_cm-1": 177, "symmetry": "E2", "relative_intensity": null, "raman_active": true, "kinetic_energy": "S 95%"}, {"frequency_cm-1": 187, "symmetry": "E1 (⊥ c)", "relative_intensity": 3, "raman_active": true, "kinetic_energy": "S 90%"}, {"frequency_cm-1": 197, "symmetry": "B", "relative_intensity": null, "raman_active": false, "kinetic_energy": "S 92%"}, {"frequency_cm-1": 206, "symmetry": "A (∥ c)", "relative_intensity": 2, "raman_active": true, "kinetic_energy": "S 84%"}, {"frequency_cm-1": 208, "symmetry": "E2", "relative_intensity": null, "raman_active": true, "kinetic_energy": "S 93%"}, {"frequency_cm-1": 211, "symmetry": "E1 (⊥ c)", "relative_intensity": 14, "raman_active": true, "kinetic_energy": "S 90%"}, {"frequency_cm-1": 214, "symmetry": "E2", "relative_intensity": null, "raman_active": true, "kinetic_energy": "S 97%"}, {"frequency_cm-1": 237, "symmetry": "B", "relative_intensity": null, "raman_active": false, "kinetic_energy": "S 97%"}, {"frequency_cm-1": 240, "symmetry": "A (∥ c)", "relative_intensity": 8, "raman_active": true, "kinetic_energy": "S 86%"}, {"frequency_cm-1": 247, "symmetry": "E1 (⊥ c)", "relative_intensity": 100, "raman_active": true, "kinetic_energy": "S 83%"}, {"frequency_cm-1": 257, "symmetry": "E2", "relative_intensity": null, "raman_active": true, "kinetic_energy": "S 89%"}, {"frequency_cm-1": 258, "symmetry": "B", "relative_intensity": null, "raman_active": false, "kinetic_energy": "S 92%"}, {"frequency_cm-1": 258, "symmetry": "A (∥ c)", "relative_intensity": 8, "raman_active": true, "kinetic_energy": "S 89%"}, {"frequency_cm-1": 278, "symmetry": "B", "relative_intensity": null, "raman_active": false, "kinetic_energy": "S 91%"}, {"frequency_cm-1": 283, "symmetry": "E2", "relative_intensity": null, "raman_active": true, "kinetic_energy": "S 89%"}, {"frequency_cm-1": 291, "symmetry": "B", "relative_intensity": null, "raman_active": false, "kinetic_energy": "S 99%", "motion": "stretches Cu–S"}, {"frequency_cm-1": 296, "symmetry": "E1 (⊥ c)", "relative_intensity": 4, "raman_active": true, "kinetic_energy": "S 95%"}, {"frequency_cm-1": 302, "symmetry": "A (∥ c)", "relative_intensity": 2, "raman_active": true, "kinetic_energy": "S 98%", "motion": "stretches Cu–S"}, {"frequency_cm-1": 312, "symmetry": "E1 (⊥ c)", "relative_intensity": 0, "raman_active": true, "kinetic_energy": "S 78%, Cu 20%", "motion": "stretches Cu–S"}, {"frequency_cm-1": 312, "symmetry": "E2", "relative_intensity": null, "raman_active": true, "kinetic_energy": "S 81%, Cu 17%", "motion": "stretches Cu–S"}, {"frequency_cm-1": 366, "symmetry": "B", "relative_intensity": null, "raman_active": false, "kinetic_energy": "S 99%", "motion": "stretches Ge–S"}, {"frequency_cm-1": 367, "symmetry": "A (∥ c)", "relative_intensity": 0, "raman_active": true, "kinetic_energy": "S 99%", "motion": "stretches Ge–S"}, {"frequency_cm-1": 376, "symmetry": "E1 (⊥ c)", "relative_intensity": 27, "raman_active": true, "kinetic_energy": "S 70%, Ge 29%", "motion": "stretches Ge–S"}, {"frequency_cm-1": 389, "symmetry": "E2", "relative_intensity": null, "raman_active": true, "kinetic_energy": "S 69%, Ge 30%", "motion": "stretches Ge–S"}, {"frequency_cm-1": 425, "symmetry": "A (∥ c)", "relative_intensity": 15, "raman_active": true, "kinetic_energy": "S 72%, Ge 28%", "motion": "stretches Ge–S"}, {"frequency_cm-1": 426, "symmetry": "B", "relative_intensity": null, "raman_active": false, "kinetic_energy": "S 71%, Ge 29%", "motion": "stretches Ge–S"}]}, "ground_state": {"method": "r²SCAN", "program": "our DFT code", "energy_above_hull_meV_per_atom": 0, "magnetic_order_without_4f_moments": "none"}, "notes_on_the_results": {"notes": ["The Born charges, as means over directions and each element's atoms, are 4.10 for Nd, 0.24 for Cu, 2.92 for Ge and −2.21 for S. A line's dipole needn't follow from the mean Born charges, since their principal values run from 3.25 to 5.16 for Nd and from −2.87 to −1.53 for S."]}, "run_times": {"this_property": ["Our DFT code, r²SCAN DFPT Γ-point phonons, permittivity and Born charges with their ground state (24 atoms, 45 k-points, 288-point k-mesh for the field's response in a reduced basis): 43 min on 16 vCPUs (Intel Xeon)."]}}